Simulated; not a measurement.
{"formula": "CsRb(BF4)2", "space_group": "R-3m", "property": "band gap", "method": {"name": "HSE06, without phonons or spin–orbit coupling, but for the values that name the coupling", "program": "dft"}, "values": {"band_gap_eV": 10.1, "gap_type": "direct", "valence_top_at": "Γ", "conduction_bottom_at": "Γ", "least_direct_gap_eV": 10.1, "band_gap_with_spin_orbit_eV": 10.08}, "structure": {"cell": {"a": 5.502, "c": 22.935}, "sites": [["Cs", "3a", 0, 0, 0], ["Rb", "3b", 0, 0, 0.5], ["B", "6c", 0, 0, 0.2407], ["F", "6c", 0, 0, 0.1796], ["F", "18h", 0.1386, 0.8614, 0.2614]], "relaxed_in": "r²SCAN", "starting_structure": "a calculated one, made by putting other elements into a structure from the Materials Project or the Crystallography Open Database and relaxing it with the learned potential PET-OMat"}, "ground_state": {"method": "r²SCAN", "program": "dft", "energy_above_hull_meV_per_atom": 4, "band_gap_eV": 8.75, "magnetic_order": "none"}, "notes_on_the_results": {"notes": ["The gap with spin–orbit coupling is HSE06's, less the 0.02 eV that the coupling takes from the gap in r²SCAN on this structure."], "on_the_method": {"known_error": "In our tests on 19 halides to which it gave over 6 eV, HSE06 was 2 eV narrower than the measured gap on average."}}, "run_times": {"this_property": ["HSE06 single point with band energies (12 atoms, 36 k-points, bands at 2 k-points): 14 s on 16 vCPUs (Intel Xeon).", "r²SCAN+SOC single point with band energies (12 atoms, 49 k-points, with a search for the band edges over many further k-points): 9 s on 16 vCPUs (Intel Xeon).", "Together these used 6.1 vCPU-minutes.", "Of these, the runs added for a study of the band edges with spin–orbit coupling (methods run: r²SCAN+SOC) used 2.4 vCPU-minutes.", "A calculation may also rest on runs that weren't added for it."]}}